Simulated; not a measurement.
{"formula": "Na2TlNpS4", "space_group": "P2/m", "property": "Mössbauer parameters", "of": {"nucleus": "237Np"}, "method": {"name": "r²SCAN", "program": "dft", "known_error": "In our tests its isomer shifts missed 6 measured ones by 6 mm/s on average, of a range of 92."}, "notes": ["The parameters are for atoms at rest. They are calculated with harder PAW data than usual. Velocities are for the γ ray of 59.54 keV. The coupling is eQVzz, for the ground level's tabulated quadrupole moment Q of +3886 mb (Stone, IAEA, INDC(NDS)-0833, 2021).", "The isomer shift is against NpAl₂, from the density at the nucleus by a straight line that is fitted to the measured shifts of 6 sites. So few sites, of which only one is in a metal, make the known error itself unsure. The one of Np(VI) was missed by 16 mm/s when it was left out of the fit. We haven't compared this nucleus's calculated couplings with measured ones.", "Spin–orbit coupling is left out, which can move the gradients at and beside Tl and Np. In our tests it moved some heavy elements' by next to nothing, and Bi's in Bi₂Se₃ by over half.", "The gradients are those of the magnetic state, whose order, uneven filling of the orbitals or slight distortion can give a site a gradient or an asymmetry that the structure's symmetry forbids.", "The remaining notes are on the crystal's structure and ground state.", "A partly filled 5f shell has several states in r²SCAN, and a calculation can end in one that is up to 0.1 eV per atom above the lowest, with another gap and another ranking of the magnetic orders.", "The ground state's moments on neptunium are the spins alone, without the orbital moments that spin–orbit coupling brings. The real moments on neptunium, and their order, may be quite different, or they may vanish.", "r²SCAN puts the filled 5f levels of neptunium too high and the empty ones too low, so the real gap may be much wider than r²SCAN's.", "r²SCAN can choose the wrong magnetic order, or give one to a crystal that really has none."], "caution": "The crystal's structure or ground state is in some doubt; see the notes after the results.", "values": {"sites": {"Np": {"isomer_shift_mm_per_s": -11, "quadrupole_coupling_mm_per_s": null}}}, "structure": {"cell": {"a": 6.916, "b": 4.058, "c": 7.423, "beta": 110.64}, "sites": [["Na", "1a", 0, 0, 0], ["Na", "1f", 0, 0.5, 0.5], ["Tl", "1e", 0.5, 0.5, 0], ["Np", "1g", 0.5, 0, 0.5], ["S", "2m", 0.2749, 0, 0.7079], ["S", "2n", 0.267, 0.5, 0.2775]], "relaxed_in": "r²SCAN", "starting_structure": "a calculated one from the Alexandria database"}, "ground_state": {"method": "r²SCAN", "program": "dft", "energy_above_hull_meV_per_atom": 96, "magnetic_order": "antiferromagnetic"}, "notes_on_the_results": {"notes": ["At Np the calculation gives a quadrupole coupling eQVzz of +31.66 mm/s, from Vzz = +16.2 at 72° to its shortest bond (to S) and η = 0.52, with Vzz in 10²¹ V/m².", "No quadrupole coupling is given as a value, since the f shell may be partly filled, and this calculation can't be relied on for which of its orbitals are filled.", "No hyperfine field is given, since at Np it usually comes mostly from the 5f electrons' orbital moment, which needs spin–orbit coupling.", "The remaining notes are on the crystal's structure and ground state.", "The ground state's band edges weren't searched for again with spin–orbit coupling, so its gap with that may be too wide."]}, "run_times": {"this_property": ["r²SCAN single point with electric field gradients (32 atoms, 60 k-points, spin-polarised, 800 eV cutoff): 11 min on 16 vCPUs (Intel Xeon)."]}}